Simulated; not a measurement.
{"title": "On α-AlF₃(01-12) with one added AlF₃ unit, SiCl₂(CH₃)₂ hands one Cl to one Al atom, and leaves with one of the surface's halogen atoms", "sort": "barrier of a ligand exchange", "process": "A model of a step in thermal atomic layer etching. Materials and reagents are varied systematically, so this pair needn't be a known or workable etch.", "equation": "F* + SiCl₂(CH₃)₂ → Cl* + SiFCl(CH₃)₂", "notation": "A star marks what is bound to the surface. Each gas is the one written molecule, though some would condense or form dimers, as those of Al and Ga do strongly.", "surface": "α-AlF₃(01-12) with one added AlF₃ unit. The reacting atom is the added Al. It starts with 5 F as neighbours, of which 1 F is terminal. Only paths that hand the ligand to that atom were searched.", "series": [{"series": "On fluorides and fluorinated surfaces, SiCl₂(CH₃)₂ hands one Cl to a metal atom, and leaves with one of the surface's halogen atoms", "what_changes": "the surface", "here": "α-AlF₃(01-12) with one added AlF₃ unit"}, {"series": "On surfaces of AlF₃, SiCl₂(CH₃)₂ hands one Cl to a metal atom, and leaves with one of the surface's halogen atoms", "what_changes": "the face or the site", "here": "α-AlF₃(01-12) with one added AlF₃ unit"}, {"series": "On α-AlF₃(01-12) with one added AlF₃ unit, a reagent hands one Cl to one Al atom, and leaves with one of the surface's halogen atoms", "what_changes": "the reagent", "here": "SiCl₂(CH₃)₂"}, {"series": "On α-AlF₃(01-12) with one added AlF₃ unit, a compound of Si hands one Cl to one Al atom, and leaves with one of the surface's halogen atoms", "what_changes": "the ligands that stay", "here": "SiCl₂(CH₃)₂"}], "method": {"slab": "The slab was cut from the crystal, at r²SCAN+rVV10's lattice, as a stoichiometric and nonpolar one whose ending the learned potential PET-MAD chose. Both its sides were relaxed in r²SCAN+rVV10 before its lowest atoms were held. One formula unit was then put on top, in the lowest place that the potential found, as a model of a rough surface. For this record DFT relaxed all but the 56 held atoms of the slab's 196 (Al₄₉F₁₄₇), in a periodic cell of 13.87 by 13.87 Å at 88° (1.92 nm²) that is 30 Å high.", "dft": "Plane-wave PAW DFT, with a cutoff of 570 eV (around which the plane waves fade out), the Γ point alone, Gaussian smearing of 0.02 eV and a dipole correction. Each gas is one molecule in a box, at the same cutoff. Structures were converged on r²SCAN+rVV10's own forces, to 0.03 eV/Å unless a doubt says otherwise, by our optimiser, in which a learned potential only chooses the next point. Each energy is then a single point with a search for lower electronic states, magnetic ones included. The values in HSE06-D3(BJ), rev-vdW-DF2, RPBE and ωB97M-V are such single points on r²SCAN+rVV10's structures, and not those methods' own minima or saddles. RPBE has no dispersion term, so can put a state that dispersion binds, as it does a large adsorbed molecule, far too high.", "search": "Paths were searched with the potential PET-MAD (PET-MAD-S 1.6, learned from r²SCAN without spin), with D3(BJ) added. From 30 choices of reacting atoms it relaxed 224 poses with the bonds half made, tried to climb from 41 of them to saddles, and drove the bonds from 20 other starts, and found 15 paths, repeats included. The choices were of these sorts: Si goes to a terminal F of the same Al atom; Si goes to a bridging F of the same Al atom; Si goes to a bridging F that isn't bonded to that Al atom. 5 of the lowest paths were then tried in DFT. The record gives one that runs downhill from the gas if there is one, and otherwise the lowest, preferring those without side reactions. Each saddle has a negative curvature in DFT, and was followed down on both sides. A lower path, or another reaction altogether, may exist. Any barrier between the gas and the path's start wasn't searched for in DFT. Where a path's products lie above its saddle, it was ranked mostly by their energy in the potential. The potential also searched for deeper bound states, from about 30 starts in which the ligand had already passed. By the potential, none was deep enough for its rise to the products to exceed the path's largest.", "zero_point_terms": "They are harmonic, from the vibrations of 17 atoms at and around the reacting bonds, with all the others held.", "warnings": "The optimiser's points go through the program's interface for dynamics, which can warn of a trajectory's energy whenever the search jumps to an unrelated structure. A real change of electronic state at a given structure shows against its single point, and is then listed as a doubt."}, "known_errors": ["This sort missed our check against the temperatures at which chlorosilanes begin to exchange Cl for F on fluoride powders, which tests only an order. Over 14 cases, the path's highest point over the free reagent in r²SCAN+rVV10 put 16 of 22 like pairs (73%) in the measured order, where the mark was 75% and chance gives 50%. No other reagent or sort of surface was tested. Si(CH₃)₄, which doesn't react, lay above SiCl₄ on 5 of the 5 fluorides that have both values, where the mark was 5 of 6. No single step's measured barrier was found.", "A search with twice the effort and another seed led DFT to a highest saddle or a product over 0.1 eV lower in 8 of 28 repeated cases (by up to 1.19 eV), and to another sort of outcome in 3. On bare oxides alone, it found a lower one in 4 of 7. A finer k-mesh changed 14 cases' energies by 0.003 eV on average (0.4% of their mean size), and by at most 0.01.", "Molecules and crystals passed our check of the changes between like cases, against measured or tabulated enthalpies, which include the vibrations that these energies lack. r²SCAN+rVV10's mean errors, with their shares of the enthalpies' mean size, were 0.17 eV (5%) for 19 sublimations of halides, 0.10 eV (9%) for 13 gaseous dimers and adducts, 0.31 eV (33%) for 9 gas reactions that each exchange two to four F for Cl (half of it from InF₃ alone) and 0.33 eV (35%) for 4 reactions that form gaseous acetylacetonates. In the first two groups its values mostly lie above the enthalpies. On r²SCAN+rVV10's structures the four shares were 4, 8, 50 and 52% in HSE06-D3(BJ); 11, 10, 39 and 46% in rev-vdW-DF2; 43, 42, 41 and 53% in RPBE; 4, 5, 35 and 24% in ωB97M-V.", "Energies are electronic ones, extrapolated to no smearing, with no zero-point, thermal or entropy terms and no spin–orbit coupling. They hold for this slab and coverage, and the slab's size wasn't varied for this case."], "doubts": ["Some of these results are doubtful; see the notes after them."], "reacting_bonds": {"site_and_mechanism": "Si goes to a terminal F of the same Al atom", "bonds_to_form": ["Cl199–Al193", "Si197–F195"], "bonds_to_break": ["Si197–Cl199"], "bonds_free_to_break_or_stay": ["F195–Al193"]}, "outcome": "One saddle was found on the path.", "values": [{"quantity": "barrier", "definition": "The energy of the saddle less that of the path's start.", "eV": {"r²SCAN+rVV10": 1.67, "HSE06-D3(BJ)": 1.66, "rev-vdW-DF2": 1.53, "RPBE": 1.05, "ωB97M-V": 1.65}, "agreement": "The slab's 4 methods with dispersion span 0.14 eV, or 8% of r²SCAN+rVV10's value.", "zero_point_term_to_add_eV": {"r²SCAN+rVV10": -0.02}}, {"quantity": "saddle's energy from the gas", "definition": "The energy of the saddle less that of the reactants apart. It's negative where the saddle lies below the gas's level.", "eV": {"r²SCAN+rVV10": 0.7, "HSE06-D3(BJ)": 0.75, "rev-vdW-DF2": 0.74, "RPBE": 1.29, "ωB97M-V": 0.7}, "agreement": "The slab's 4 methods with dispersion agree on the sign, and span 0.05 eV, or 7% of r²SCAN+rVV10's value. RPBE, without dispersion, has the same sign as r²SCAN+rVV10.", "zero_point_term_to_add_eV": {"r²SCAN+rVV10": 0.01}}, {"quantity": "reverse barrier", "definition": "The energy of the saddle less that of the path's end.", "eV": {"r²SCAN+rVV10": 2.26, "HSE06-D3(BJ)": 2.23, "rev-vdW-DF2": 2.03, "RPBE": 1.68, "ωB97M-V": 2.25}, "agreement": "The slab's 4 methods with dispersion span 0.23 eV, or 10% of r²SCAN+rVV10's value.", "zero_point_term_to_add_eV": {"r²SCAN+rVV10": -0.02}}, {"quantity": "largest rise", "definition": "Each method's own largest rise from one state to a later one, between the reactants and the products, among the states that it calculated. In r²SCAN+rVV10 it's from the path's start to the saddle.", "eV": {"r²SCAN+rVV10": 1.67, "HSE06-D3(BJ)": 1.66, "rev-vdW-DF2": 1.53, "RPBE": 1.29, "ωB97M-V": 1.65}, "agreement": "The slab's 4 methods with dispersion span 0.14 eV, or 8% of r²SCAN+rVV10's value.", "zero_point_term_to_add_eV": {"r²SCAN+rVV10": -0.02}}, {"quantity": "adsorption energy", "definition": "The energy of the path's start less that of the reactants apart. It's negative where the gas binds, before it reacts. Only places near the reacting sites were searched.", "eV": {"r²SCAN+rVV10": -0.96, "HSE06-D3(BJ)": -0.91, "rev-vdW-DF2": -0.79, "RPBE": 0.25, "ωB97M-V": -0.95}, "agreement": "The slab's 4 methods with dispersion agree on the sign, and span 0.17 eV, or 18% of r²SCAN+rVV10's value. RPBE, without dispersion, has the opposite sign to r²SCAN+rVV10.", "zero_point_term_to_add_eV": {"r²SCAN+rVV10": 0.04}}, {"quantity": "reaction energy", "definition": "The energy of the products apart less that of the reactants apart. It's negative where the step releases energy. The surface after was relaxed from this path's end, and may not be in its lowest form.", "eV": {"r²SCAN+rVV10": -0.16, "HSE06-D3(BJ)": -0.15, "rev-vdW-DF2": -0.11, "RPBE": -0.11, "ωB97M-V": -0.17}, "agreement": "The slab's 4 methods with dispersion agree on the sign, and span 0.06 eV, or 38% of r²SCAN+rVV10's value. RPBE, without dispersion, has the same sign as r²SCAN+rVV10.", "zero_point_term_to_add_eV": {"r²SCAN+rVV10": 0.0}}, {"quantity": "reaction energy before anything leaves", "definition": "The energy of the path's end less that of the reactants apart.", "eV": {"r²SCAN+rVV10": -1.56, "HSE06-D3(BJ)": -1.48, "rev-vdW-DF2": -1.29, "RPBE": -0.39, "ωB97M-V": -1.55}, "agreement": "The slab's 4 methods with dispersion agree on the sign, and span 0.27 eV, or 17% of r²SCAN+rVV10's value. RPBE, without dispersion, has the same sign as r²SCAN+rVV10.", "zero_point_term_to_add_eV": {"r²SCAN+rVV10": 0.03}}, {"quantity": "desorption energy of what leaves", "definition": "The energy of the products apart less that of the path's end. It includes the surface's relaxation afterwards, and no barrier to it was searched for.", "eV": {"r²SCAN+rVV10": 1.4, "HSE06-D3(BJ)": 1.34, "rev-vdW-DF2": 1.18, "RPBE": 0.28, "ωB97M-V": 1.38}, "agreement": "The slab's 4 methods with dispersion agree on the sign, and span 0.22 eV, or 16% of r²SCAN+rVV10's value. RPBE, without dispersion, has the same sign as r²SCAN+rVV10.", "zero_point_term_to_add_eV": {"r²SCAN+rVV10": -0.04}}], "rate_constants": {"about": "log₁₀ of rates in s⁻¹ over one saddle at one site, by harmonic transition-state theory. Each takes its method's energies, and r²SCAN+rVV10's quantum vibrations of the atoms that the zero-point terms cover, with those under 50 cm⁻¹ raised to that. The spread is that of the methods with dispersion. It isn't the whole error, since tunnelling, other paths, anharmonic motion and the other atoms' entropy are left out. None is given where a barrier is too low for the theory, or from a molecule that the method binds by under 3kT. They haven't been checked against measurements, and aren't rates of growth or etching.", "tables": [{"of": "From the gas over the saddle. It's for a free site and an ideal gas at 1 Torr, and holds while adsorbed molecules mostly desorb again. None is given where they would mostly fill the site.", "rates": [{"celsius": 150, "log10_per_second": {"r²SCAN+rVV10": -8.7, "HSE06-D3(BJ)": -9.2, "rev-vdW-DF2": -9.2, "RPBE": -15.8, "ωB97M-V": -8.7}, "spread_in_decades": 0.5}, {"celsius": 250, "log10_per_second": {"r²SCAN+rVV10": -7.0, "HSE06-D3(BJ)": -7.4, "rev-vdW-DF2": -7.3, "RPBE": -12.7, "ωB97M-V": -6.9}, "spread_in_decades": 0.5}, {"celsius": 350, "log10_per_second": {"r²SCAN+rVV10": -5.7, "HSE06-D3(BJ)": -6.1, "rev-vdW-DF2": -6.0, "RPBE": -10.5, "ωB97M-V": -5.7}, "spread_in_decades": 0.4}]}, {"of": "From the path's start over the saddle. The molecule can desorb instead, so this doesn't rank gases by how readily they react.", "rates": [{"celsius": 150, "log10_per_second": {"r²SCAN+rVV10": -6.9, "HSE06-D3(BJ)": -6.8, "rev-vdW-DF2": -5.3, "RPBE": null, "ωB97M-V": -6.8}, "spread_in_decades": 1.6}, {"celsius": 250, "log10_per_second": {"r²SCAN+rVV10": -3.2, "HSE06-D3(BJ)": -3.1, "rev-vdW-DF2": -1.8, "RPBE": null, "ωB97M-V": -3.1}, "spread_in_decades": 1.4}, {"celsius": 350, "log10_per_second": {"r²SCAN+rVV10": -0.6, "HSE06-D3(BJ)": -0.5, "rev-vdW-DF2": 0.5, "RPBE": null, "ωB97M-V": -0.5}, "spread_in_decades": 1.1}]}, {"of": "Backwards from the path's end over the saddle. The molecule can desorb instead, so this doesn't rank gases by how readily they react.", "rates": [{"celsius": 150, "log10_per_second": {"r²SCAN+rVV10": -14.1, "HSE06-D3(BJ)": -13.7, "rev-vdW-DF2": -11.4, "RPBE": -7.2, "ωB97M-V": -14.0}, "spread_in_decades": 2.7}, {"celsius": 250, "log10_per_second": {"r²SCAN+rVV10": -8.9, "HSE06-D3(BJ)": -8.6, "rev-vdW-DF2": -6.8, "RPBE": -3.4, "ωB97M-V": -8.9}, "spread_in_decades": 2.1}, {"celsius": 350, "log10_per_second": {"r²SCAN+rVV10": -5.4, "HSE06-D3(BJ)": -5.2, "rev-vdW-DF2": -3.6, "RPBE": -0.8, "ωB97M-V": -5.4}, "spread_in_decades": 1.8}]}]}, "states": {"about": "All of these are r²SCAN+rVV10's, unless a key names another method. An atom's number is its place in the cell, and a bonded neighbour is any atom within about 1.3 times the sum of the covalent radii, which at a saddle can be a mere contact. Energies count from the surface before the step, with any arriving gas far away. An imaginary wavenumber is from DFT's curvature along a direction that the optimiser's model gave, so its size is a lower limit. A slab's gap and edges are those of the whole thin slab at its k-points, surface states and underside included, so they aren't the material's own. Where a molecule has no bound empty level, its LUMO is a state of its box. The dipole is the whole cell's, and is positive where its positive end is on top.", "in_order": [{"state": "the surface before the step", "is": "a minimum", "lengths_Å": {"F195–Al193": 1.63}, "bonded_neighbours_Å": {"Al193": "F195 1.63, F181 1.83, F196 1.84, F194 1.84, F183 1.85", "F195": "Al193 1.63"}, "bader_charges_e": {"Al193": 2.64, "F195": -0.86}, "gap_eV": {"r²SCAN+rVV10": 6.67, "HSE06-D3(BJ)": 8.11}, "band_edges_from_the_vacuum_eV": {"r²SCAN+rVV10": {"highest_filled": -9.94, "lowest_empty": -3.27}, "HSE06-D3(BJ)": {"highest_filled": -11.13, "lowest_empty": -3.02}}, "dipole_e_Å": 0.18}, {"state": "the arriving gas", "is": "a molecule of SiC₂H₆Cl₂", "lengths_Å": {"Si197–Cl199": 2.06}, "bonded_neighbours_Å": {"Si197": "C200 1.85, C204 1.85, Cl198 2.06, Cl199 2.06", "Cl199": "Si197 2.06"}, "bader_charges_e": {"Si197": 2.97, "Cl199": -0.79}, "homo_lumo_gap_eV": {"r²SCAN+rVV10": 7.34, "HSE06-D3(BJ)": 7.61}}, {"state": "the path's start", "is": "a minimum", "energy_eV": -0.96, "lengths_Å": {"Cl199–Al193": 6.07, "Si197–F195": 4.47, "Si197–Cl199": 2.15, "F195–Al193": 1.63}, "bonded_neighbours_Å": {"Al193": "F195 1.63, F181 1.83, F194 1.83, F183 1.84, F196 1.84", "F195": "Al193 1.63", "Si197": "C200 1.83, C204 1.84, Cl198 2.04, Cl199 2.15", "Cl199": "Si197 2.15, Al17 2.44"}, "bader_charges_e": {"Al193": 2.64, "F195": -0.87, "Si197": 2.94, "Cl199": -0.78, "sum over the atoms from the gas": 0.08}, "gap_eV": {"r²SCAN+rVV10": 5.66, "HSE06-D3(BJ)": 6.54}, "dipole_e_Å": 0.79, "other_bonds_since_the_reactants": "Al17–Cl199 formed"}, {"state": "the saddle", "is": "a saddle", "energy_eV": 0.7, "lengths_Å": {"Cl199–Al193": 2.23, "Si197–F195": 1.85, "Si197–Cl199": 2.53, "F195–Al193": 1.84}, "angles_deg": {"Si197–Cl199–Al193": 84, "F195–Al193–Cl199": 77, "Cl199–Si197–F195": 70, "Al193–F195–Si197": 121}, "imaginary_wavenumber_per_cm": 87, "bonded_neighbours_Å": {"Al193": "F195 1.84, F181 1.87, F183 1.88, F196 1.91, F194 1.92, Cl199 2.23", "F195": "Al193 1.84, Si197 1.85", "Si197": "C204 1.85, C200 1.85, F195 1.85, Cl198 2.09, Cl199 2.53", "Cl199": "Al193 2.23, Si197 2.53"}, "bader_charges_e": {"Al193": 2.63, "F195": -0.91, "Si197": 2.95, "Cl199": -0.75}, "gap_eV": {"r²SCAN+rVV10": 5.05, "HSE06-D3(BJ)": 5.97}, "dipole_e_Å": 0.7}, {"state": "the path's end", "is": "a minimum", "energy_eV": -1.56, "lengths_Å": {"Cl199–Al193": 2.08, "Si197–F195": 1.7, "Si197–Cl199": 5.42, "F195–Al193": 5.24}, "bonded_neighbours_Å": {"Al193": "F181 1.83, F196 1.84, F194 1.85, F183 1.86, Cl199 2.08", "F195": "Si197 1.70, Al16 1.88", "Si197": "F195 1.70, C200 1.82, C204 1.83, Cl198 2.04", "Cl199": "Al193 2.08"}, "bader_charges_e": {"Al193": 2.6, "F195": -0.91, "Si197": 3.04, "Cl199": -0.81}, "gap_eV": {"r²SCAN+rVV10": 5.73, "HSE06-D3(BJ)": 6.63}, "dipole_e_Å": 0.94, "other_bonds_since_the_reactants": "Al16–F195 formed"}, {"state": "the surface after the step", "is": "a minimum", "lengths_Å": {"Cl199–Al193": 2.06}, "bonded_neighbours_Å": {"Al193": "F181 1.83, F196 1.85, F194 1.85, F183 1.86, Cl199 2.06", "Cl199": "Al193 2.06"}, "bader_charges_e": {"Al193": 2.6, "Cl199": -0.8}, "gap_eV": {"r²SCAN+rVV10": 5.62, "HSE06-D3(BJ)": 6.56}, "band_edges_from_the_vacuum_eV": {"r²SCAN+rVV10": {"highest_filled": -8.82, "lowest_empty": -3.2}, "HSE06-D3(BJ)": {"highest_filled": -9.51, "lowest_empty": -2.95}}, "dipole_e_Å": 0.25}, {"state": "the leaving gas", "is": "a molecule of SiC₂H₆ClF", "lengths_Å": {"Si197–F195": 1.6}, "bonded_neighbours_Å": {"F195": "Si197 1.60", "Si197": "F195 1.60, C204 1.84, C200 1.84, Cl198 2.06"}, "bader_charges_e": {"F195": -0.87, "Si197": 3.08}, "homo_lumo_gap_eV": {"r²SCAN+rVV10": 7.42, "HSE06-D3(BJ)": 7.71}}]}, "structures": {"about": "Positions in Å of the reacting groups and the atoms that hold them, with the vacuum along +z. The minima and saddles are r²SCAN+rVV10's. The slab is periodic in its plane, so two bonded atoms may be printed a cell apart.", "the path's start": "Al16 -2.95 3.88 14.61; Al17 7.37 0.36 14.73; F181 3.49 0.84 16.37; F183 1.03 3.37 16.58; Al193 2.29 2.08 16.96; F194 1.07 0.82 16.40; F195 2.38 2.01 18.59; F196 3.58 3.27 16.41; Si197 6.50 0.28 18.60; Cl198 7.63 0.06 20.28; Cl199 7.98 -0.01 17.06; C200 5.91 2.01 18.41; H201 6.73 2.72 18.54; H202 5.50 2.17 17.42; H203 5.13 2.21 19.14; C204 5.26 -1.07 18.49; H205 5.74 -2.04 18.62; H206 4.51 -0.92 19.27; H207 4.75 -1.07 17.53", "the saddle": "Al16 -2.94 3.87 14.64; Al17 7.32 0.40 14.54; F181 3.47 0.81 16.39; F183 1.09 3.36 16.58; Al193 2.29 2.03 17.16; F194 1.11 0.75 16.35; F195 1.05 1.79 18.50; F196 3.55 3.24 16.38; Si197 1.55 1.04 20.12; Cl198 2.73 1.18 21.84; Cl199 3.54 2.12 19.00; C200 -0.08 1.60 20.81; H201 -0.05 2.68 21.01; H202 -0.89 1.40 20.11; H203 -0.27 1.10 21.76; C204 1.72 -0.69 19.51; H205 2.75 -0.90 19.20; H206 1.49 -1.37 20.32; H207 1.05 -0.90 18.67", "the path's end": "Al16 -2.94 3.85 14.79; Al17 7.32 0.41 14.53; F181 3.50 0.86 16.37; F183 1.03 3.41 16.55; Al193 2.30 2.11 16.97; F194 1.08 0.85 16.40; F195 -2.74 3.50 16.62; F196 3.62 3.28 16.42; Si197 -2.89 3.29 18.30; Cl198 -2.59 5.21 18.92; Cl199 2.34 2.06 19.05; C200 -4.59 2.73 18.64; H201 -5.33 3.37 18.15; H202 -4.71 1.70 18.31; H203 -4.77 2.77 19.72; C204 -1.49 2.22 18.76; H205 -0.53 2.69 18.55; H206 -1.52 2.01 19.83; H207 -1.55 1.26 18.23"}, "notes_on_the_results": {"doubts": ["In the path's start, from which the barrier counts, the gas is bonded to Al17 and not to the reacting site. It binds there by 0.96 eV in r²SCAN+rVV10, so much of that value may be its release, and not the reaction's own barrier."]}, "run_times": ["search for a molecule's low forms with the learned potential OrbMol-v2, 2 runs (11 atoms): 19 s each on 8 vCPUs (AMD EPYC).", "search for the step's paths with the learned potential PET-MAD and D3(BJ) (207 atoms): 12,417 s on 16 vCPUs (AMD EPYC).", "r²SCAN+rVV10 relaxation, with the learned potential PET-MAD choosing the steps, 9 runs (196 to 207 atoms): 95 to 237 s each on 16 vCPUs (AMD EPYC, Intel Xeon).", "r²SCAN+rVV10 single point, with a search for lower electronic states, 12 runs (196 to 207 atoms): 96 to 248 s each on 16 vCPUs (AMD EPYC).", "r²SCAN+rVV10 relaxation of a molecule in the DFT code, with the learned potential PET-MAD choosing the steps, 3 runs (11 atoms): 19 to 44 s each on 8 vCPUs (AMD EPYC).", "r²SCAN+rVV10 single point of a molecule in the DFT code, with a search for lower electronic states, 5 runs (11 atoms): 28 to 53 s each on 8 vCPUs (AMD EPYC).", "r²SCAN+rVV10 search for saddles and their ends in the DFT code, with the learned potential PET-MAD choosing the steps (207 atoms): 4,053 s on 16 vCPUs (AMD EPYC).", "rev-vdW-DF2 single point of a molecule in the DFT code, with a search for lower electronic states, 4 runs (11 atoms): 26 to 38 s each on 8 vCPUs (AMD EPYC).", "RPBE single point of a molecule in the DFT code, with a search for lower electronic states, 4 runs (11 atoms): 14 to 23 s each on 8 vCPUs (AMD EPYC).", "HSE06-D3(BJ) single point of a molecule in the DFT code, with a search for lower electronic states, 4 runs (11 atoms): 33 to 48 s each on 8 vCPUs (AMD EPYC).", "ωB97M-V single point of a molecule in the DFT code, with a search for lower electronic states, 2 runs (11 atoms): 112 to 191 s each on 8 vCPUs (AMD EPYC, Intel Xeon).", "rev-vdW-DF2 single point, with a search for lower electronic states, 3 runs (196 atoms): 75 to 115 s each on 16 vCPUs (AMD EPYC).", "RPBE single point, with a search for lower electronic states, 3 runs (196 atoms): 58 to 93 s each on 16 vCPUs (AMD EPYC, Intel Xeon).", "HSE06-D3(BJ) single point, with a search for lower electronic states, 3 runs (196 atoms): 17 to 22 s each on one H200.", "ωB97M-V single point, with a search for lower electronic states (196 atoms): 44 s on one H100.", "rev-vdW-DF2 single points on 4 structures in the DFT code, with a search for lower electronic states (207 atoms): 495 s on 16 vCPUs (AMD EPYC).", "RPBE single points on 4 structures in the DFT code, with a search for lower electronic states (207 atoms): 349 s on 16 vCPUs (AMD EPYC).", "HSE06-D3(BJ) single points on 4 structures in the DFT code, with a search for lower electronic states (207 atoms): 73 s on one H200.", "ωB97M-V single points on 4 structures in the DFT code, with a search for lower electronic states (207 atoms): 203 s on one H200.", "r²SCAN+rVV10 force constants by finite differences in the DFT code, 5 runs (196 to 207 atoms): 732 to 2,804 s each on 16 vCPUs (AMD EPYC).", "r²SCAN+rVV10 force constants by finite differences in the DFT code, 2 runs (11 atoms): 260 to 474 s each on 8 vCPUs (AMD EPYC).", "search for bound states with the learned potential PET-MAD and D3(BJ) (207 atoms): 694 s on 16 vCPUs (AMD EPYC).", "ωB97M-V single point, with a search for lower electronic states, 2 runs (196 atoms): 52 s each on one H200.", "search for low forms with the learned potential PET-MAD and D3(BJ) (196 atoms): 1,807 s on 16 vCPUs (Intel Xeon).", "r²SCAN+rVV10 relaxation of a molecule in the DFT code, with the learned potential OrbMol-v2 choosing the steps, 2 runs (11 atoms): 19 to 20 s each on 16 vCPUs (AMD EPYC).", "a run of the DFT code that needed more memory, 2 runs (11 atoms): 52 to 53 s each on 8 vCPUs (AMD EPYC).", "ωB97M-V single point of a molecule in the DFT code, with a search for lower electronic states, 2 runs (11 atoms): 19 to 21 s each on one H200."]}